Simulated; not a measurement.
{"formula": "Nb3TeI7", "space_group": "P3m1", "property": "point defect", "of": {"defect": "I vacancy", "site": ["I", "3d", 0.5012, 0.4988, 0.2229]}, "method": {"name": "HSE06 supercell at one k-point, with the atoms held where r²SCAN+rVV10 left them after a search in PBEsol, and corrected for its size", "program": "VASP 6.6.1, with our DFT code for the band gap and the permittivities, and pydefect 0.10.1 for the correction", "known_error": "Seven anion vacancies' levels were 0.5 eV from measured ones on average."}, "notes": ["Charges from +3 to −1 were calculated, in a supercell of 55 atoms whose images lie 10.3 Å apart. There, at one mean-value k-point, away from Γ, VASP relaxed 15 defect structures with PBEsol, and then, with r²SCAN+rVV10, the best at each charge that the defect held. A relaxation stops, often at its first step in the second functional, once it is predicted to gain under 4 meV more in the first or 8 meV in the second, and that gain is counted. One that runs out of steps may have up to 50 meV left. The size correction (after Kumagai and Oba) uses a static permittivity of 7.4 to 11.0 by axis. Of three sites it is on the one that is lowest at a charge of +1, by 0.48 and 0.99 eV in PBEsol. Its other charges were started only there, and on another site its levels may differ."], "caution": "The crystal's structure or ground state is in some doubt; see the notes after the results.", "values": {"host_band_gap_eV": 1.17, "stable_charges": [1, 0], "transition_levels": [{"charges": "+1/0", "above_valence_band_eV": 0.94, "below_conduction_band_eV": 0.23}]}, "structure": {"cell": {"a": 7.67, "c": 6.949}, "sites": [["Nb", "3d", 0.132, 0.868, 0], ["Te", "1a", 0, 0, 0.2971], ["I", "1b", "1/3", "2/3", 0.7865], ["I", "3d", 0.5012, 0.4988, 0.2229], ["I", "3d", 0.8309, 0.1691, 0.7363]], "relaxed_in": "r²SCAN+rVV10", "starting_structure": "a calculated one from the Materials Project"}, "ground_state": {"method": "r²SCAN+rVV10", "program": "our DFT code", "energy_above_hull_meV_per_atom": 0, "magnetic_order": "none"}, "notes_on_the_results": {"notes": ["VASP then ran HSE06 on three of the defect's structures and on the perfect cell, with the atoms held. Those are the states that were stable in r²SCAN or might become so, and the hybrid hasn't tested any other charge. The valence-band top is the perfect cell's highest level, moved by r²SCAN's step from its k-point to the true top, and the gap of 1.2 eV is HSE06's by our DFT code. These values leave out spin–orbit coupling, which narrows the ground state's gap by 0.07 eV.", "As the Fermi level rises through the gap, the defect's charge goes from +1 to 0. (+1/0) lies 0.94 eV above the valence-band top and 0.23 eV below the conduction-band bottom. No negative state was found to be stable in the gap (though the crossing (0/−1) lies only 0.24 eV inside the conduction band).", "Counting from the valence-band top, the study from r²SCAN+rVV10's energies, in the same gap, has (+1/0) shallow, about 0.13 eV from the conduction-band bottom by a hydrogen-like model.", "At a charge of +1, its 2 nearest Nb (at first 2.93 Å away) move about 0.2 Å outwards. At a charge of 0, with one unpaired electron and 72% of the atoms' spin on two Nb, its 2 nearest Nb (at first 2.93 Å away) move about 0.2 Å outwards.", "The remaining notes are on the crystal's structure and ground state.", "At its size, the gap in r²SCAN+rVV10 is typically 20 to 40% too narrow, by our tests, and can be under half the real one."]}, "run_times": {"this_property": ["Our DFT code, r²SCAN single point, 2 runs (11 atoms): 13 s (36 k-points) and 23 s (150 k-points) on 4 vCPUs (AMD EPYC).", "Our DFT code, r²SCAN single point with band energies (11 atoms, 80 k-points, bands at 51 k-points): 15 s on 16 vCPUs (AMD EPYC).", "Our DFT code, r²SCAN single point with band energies (11 atoms, 80 k-points, bands at 10 k-points): 17 s on 4 vCPUs (AMD EPYC).", "Our DFT code, HSE06 single point (11 atoms, 48 k-points): 76 s on 16 vCPUs (Intel Xeon).", "Our DFT code, r²SCAN single point with band energies (11 atoms, 80 k-points, bands at 4 k-points): 14 s on 4 vCPUs (Intel Xeon).", "Our DFT code, r²SCAN DFPT Γ-point phonons, permittivity and Born charges with their ground state (11 atoms, 150 k-points, further k-points of its own for the field's response): 2.4 min on 16 vCPUs (Intel Xeon).", "pydefect, finite-size charge corrections, 17 runs: 2 to 3 s each on 4 vCPUs, summing to 37 s.", "Its runs, timed or not, include those on the perfect crystal, and the semilocal search for the defect's structures."]}}